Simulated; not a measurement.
{"formula": "Sc3Pd2Ga4", "space_group": "C2/m", "property": "orbital make-up of the electronic states", "method": {"name": "r²SCAN, with Löwdin's projections of the states", "program": "our DFT code", "known_error": "In our tests on 61 crystals, our DFT code and VASP agreed within 0.05 eV on a centre and 1 point on a share nine times in ten, but another choice of orbitals often changes a share by 10 to 60% of itself, and typically moves a centre by 0.1 eV, or by 0.3 for an early metal's d and 0.7 for a metal's p."}, "notes": ["Our DFT code projects the states on free atoms' orbitals, made orthogonal by Löwdin's method, and our own script averages over energy, so counts and shares are approximate.", "A shell's centre is the mean energy of the middle 80% of its filled states, over all its element's atoms, and its marks are the means around their 10% and 90% points. Its count includes its share of the bonds, so a formally empty shell has one too.", "Energies are from the Fermi level, and states are counted down to −12 eV, or −17 for Sc 3d, Ga 4s and Ga 4p. A shell may have gaps between its marks, so its centre is a mean and needn't be a level. Weight in a distant band can pull a mark far out, and the centre too.", "Densities of states are of both spins, and are converged to about 5%, except beside narrow peaks and in dips. Those at the Fermi level are averaged over about 0.1 eV, so beside a steep edge they take in its tail.", "The rest of the states lies in shells that aren't named, such as most elements' outer s, or in no orbital, as between the atoms. Most metals' empty p shells aren't projected on, so their neighbours' counts and shares take in part of that weight.", "The d shell of Sc is wide enough to take in part of the neighbours' states, so its weight in the filled states and at the Fermi level can be too high."], "values": {"filled_shells": {"Sc 3d": {"electrons_per_atom": 1.8, "centre_eV": -2.05, "lower_mark_eV": -5.8, "upper_mark_eV": -0.3}, "Pd 4d": {"electrons_per_atom": 9.2, "centre_eV": -3.68, "lower_mark_eV": -4.8, "upper_mark_eV": -2.4}, "Ga 4s": {"electrons_per_atom": 1.1, "centre_eV": -6.77, "lower_mark_eV": -8.9, "upper_mark_eV": -2.3}, "Ga 4p": {"electrons_per_atom": 2.4, "centre_eV": -2.83, "lower_mark_eV": -6.6, "upper_mark_eV": -0.6}}, "states_at_the_fermi_level_per_eV_per_atom": 0.32, "mean_states_per_eV_per_atom_in_ranges_from_the_fermi_level": {"−1.5 to 0 eV": 0.51, "−0.3 to 0 eV": 0.43, "0 to 0.3 eV": 0.34, "0 to 1.5 eV": 0.52}, "shares_at_the_fermi_level_percent": {"Sc 3d": 54, "Ga 4p": 29, "Pd 4d": 9, "Ga 4s": 3, "the rest": 5}, "states_at_the_fermi_level_per_eV_per_atom_of_its_element": {"Sc 3d": 0.52, "Pd 4d": 0.12, "Ga 4s": 0.023, "Ga 4p": 0.21}}, "structure": {"cell": {"a": 9.769, "b": 4.362, "c": 8.262, "beta": 117.65}, "sites": [["Sc", "2a", 0, 0, 0], ["Sc", "4i", 0.3386, 0, 0.3282], ["Pd", "4i", 0.3888, 0, 0.7239], ["Ga", "4i", 0.0871, 0, 0.4184], ["Ga", "4i", 0.3081, 0, 0.9738]], "relaxed_in": "r²SCAN", "starting_structure": "a calculated one from the Alexandria database"}, "ground_state": {"method": "r²SCAN", "program": "our DFT code", "energy_above_hull_meV_per_atom": 29, "magnetic_order": "none"}, "notes_on_the_results": {"notes": ["Within 1.5 eV of the Fermi level the density of states, per eV and atom and averaged over about 0.1 eV, is highest (0.80) at +0.60 eV. It stays above half of that from +0.23 to +1.43 eV. Within 1.5 eV of the Fermi level it is lowest (0.31) at +0.10 eV."]}, "run_times": {"this_property": ["Our DFT code, r²SCAN single point with density of states (9 atoms, 9×9×9 k-mesh, 17×17×17 k-mesh for the density of states): 44 s on 16 vCPUs (AMD EPYC)."]}}